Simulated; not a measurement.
{"formula": "Y2Ni2Ga", "space_group": "Immm", "property": "orbital make-up of the electronic states", "method": {"name": "r²SCAN, with Löwdin's projections of the states", "program": "our DFT code", "known_error": "In our tests on 61 crystals, our DFT code and VASP agreed within 0.05 eV on a centre and 1 point on a share nine times in ten, but another choice of orbitals often changes a share by 10 to 60% of itself, and typically moves a centre by 0.1 eV, or by 0.3 for an early metal's d and 0.7 for a metal's p."}, "notes": ["Our DFT code projects the states on free atoms' orbitals, made orthogonal by Löwdin's method, and our own script averages over energy, so counts and shares are approximate.", "A shell's centre is the mean energy of the middle 80% of its filled states, over all its element's atoms, and its marks are the means around their 10% and 90% points. Its count includes its share of the bonds, so a formally empty shell has one too.", "Energies are from the Fermi level, and states are counted down to −12 eV, or −17 for Y 4d, Ga 4s and Ga 4p. A shell may have gaps between its marks, so its centre is a mean and needn't be a level. Weight in a distant band can pull a mark far out, and the centre too.", "Densities of states are of both spins, and are converged to about 5%, except beside narrow peaks and in dips. Those at the Fermi level are averaged over about 0.1 eV, so beside a steep edge they take in its tail.", "The rest of the states lies in shells that aren't named, such as most elements' outer s, or in no orbital, as between the atoms. Most metals' empty p shells aren't projected on, so their neighbours' counts and shares take in part of that weight.", "The d shell of Y is wide enough to take in part of the neighbours' states, so its weight in the filled states and at the Fermi level can be too high."], "caution": "The crystal's structure or ground state is in some doubt; see the notes after the results.", "values": {"filled_shells": {"Y 4d": {"electrons_per_atom": 2.1, "centre_eV": -2.22, "lower_mark_eV": -5.1, "upper_mark_eV": -0.4}, "Ni 3d": {"electrons_per_atom": 8.9, "centre_eV": -1.96, "lower_mark_eV": -2.8, "upper_mark_eV": -1.0}, "Ga 4s": {"electrons_per_atom": 1.2, "centre_eV": -6.9, "lower_mark_eV": -7.9, "upper_mark_eV": -3.1}, "Ga 4p": {"electrons_per_atom": 2.6, "centre_eV": -2.53, "lower_mark_eV": -4.6, "upper_mark_eV": -0.3}}, "states_at_the_fermi_level_per_eV_per_atom": 0.57, "mean_states_per_eV_per_atom_in_ranges_from_the_fermi_level": {"−1.5 to 0 eV": 0.88, "−0.3 to 0 eV": 0.72, "0 to 0.3 eV": 0.63, "0 to 1.5 eV": 0.78}, "shares_at_the_fermi_level_percent": {"Y 4d": 35, "Ni 3d": 32, "Ga 4p": 22, "Ga 4s": 1, "the rest": 9}, "states_at_the_fermi_level_per_eV_per_atom_of_its_element": {"Y 4d": 0.51, "Ni 3d": 0.46, "Ga 4s": 0.023, "Ga 4p": 0.65}}, "structure": {"cell": {"a": 4.169, "b": 5.328, "c": 8.263}, "sites": [["Y", "4i", 0, 0, 0.2983], ["Ni", "4g", 0, 0.2675, 0], ["Ga", "2b", 0, 0.5, 0.5]], "relaxed_in": "r²SCAN", "starting_structure": "a calculated one from the Materials Project"}, "ground_state": {"method": "r²SCAN", "program": "our DFT code", "energy_above_hull_meV_per_atom": 0, "magnetic_order": "none"}, "notes_on_the_results": {"notes": ["Within 1.5 eV of the Fermi level the density of states, per eV and atom and averaged over about 0.1 eV, is highest (1.51) at −1.25 eV. Within 1.5 eV of the Fermi level it is lowest (0.56) at +0.05 eV.", "The remaining notes are on the crystal's structure and ground state.", "Learned potentials relaxed some other structures of this formula and put them higher, and DFT didn't calculate them, so one may still be lower."]}, "run_times": {"this_property": ["Our DFT code, r²SCAN single point with density of states (5 atoms, 10×10×10 k-mesh, 18×18×18 k-mesh for the density of states): 14 s on 16 vCPUs (AMD EPYC)."]}}